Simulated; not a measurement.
{"defect": "a dangling bond on Si, backed by three O", "passivant": "SH", "place": "4.3 Å into the amorphous SiO₂ from interface 2, strained Si₀.₇₅Ge₀.₂₅(110) under SiO₂", "stack": "SiO₂ on strained Si₀.₇₅Ge₀.₂₅(110)", "series": ["one dangling bond's passivants (at H127, a dangling bond on Si, backed by three O) in a stack of SiO₂ on strained Si₀.₇₅Ge₀.₂₅(110), by the passivant", "SH on the dangling bonds in a stack of SiO₂ on strained Si₀.₇₅Ge₀.₂₅(110)", "SH, at the dangling bond that H127 leaves in a stack of SiO₂ on Si(110), and in stacks of the same bonding, by the channel's share of Ge"], "model": "The clean cell has 231 atoms and is 10.9 × 11.5 Å in the plane. It repeats 19 Å of Si₀.₇₅Ge₀.₂₅ and 12 Å of amorphous SiO₂, with no vacuum. In the plane the Si₀.₇₅Ge₀.₂₅ has r²SCAN's lattice constant of Si (a = 5.444 Å). The alloy has its share of Ge in each plane, at random, but its atoms that bond to the film's anions are all Si, and so are those that bear H. Its band edges are those of a 16-atom cell, which in r²SCAN lay within 0.06 eV (about 10% of the gap) of the mean of six random 64-atom ones. The film is one small, fully bonded network of about 2.3 g/cm³, which stands in for the glass. The channel's atoms with one, two and three bonds to O number 10, 1 and 0 at interface 1, and 10, 0 and 0 at interface 2. The cell has the bonds of a model of SiO₂ on Si(110). That is one of 48 networks that were annealed by switching bonds under a model of springs, with six H atoms on chosen sorts of site. The learned potential PET-MAD relaxed the lowest, and r²SCAN chose among eight for a low energy, a clean gap, a small field in the channel and a usual density. The cell was aged until 47 anneals and pushes with PET-MAD proposed nothing that r²SCAN put 0.01 eV lower. r²SCAN then relaxed its atoms and its period. A real interface has many local structures, and this is only one.", "method": "Plane-wave PAW DFT in our DFT code, with waves that fade out about a cutoff of 510 eV and end at 561, the one k-point (¼, ¼, ¼) and 0.01 eV of Gaussian smearing. The meta-GGA r²SCAN and the screened hybrid HSE06 each relaxed all the atoms, at a fixed lattice. The learned potential PET-MAD, which knows no charge, relaxed 22 starts of the bare defect and 48 with the passivant, and proposed their forms. Rough neutral single points, and then the relaxed states' orbitals, suggested which charges could be stable with the Fermi level between about -1.6 and 2.5 eV on HSE06's scale below. No charge past ±4 was tried, nor past ±2 in a cell that differs from the clean one only by an O atom or an added H. r²SCAN relaxed the likeliest forms, and any that were built by rule, with the charge +1, 0 or −1 when bare and 0 with the passivant. In each charge that the passivated one held, it also relaxed any new form among the lowest two that another learned potential found from those forms and 32 or more distortions. For the passivated defect that search had two rounds, whose starts and forms are counted together, repeats included. The second had more and other distortions, and handed up to twice as many forms to r²SCAN. HSE06 relaxed the lowest of them, and further starts. Each charge's lowest state was then solved again with a free spin and a search for lower electronic states. A charge counts only if it stays at the defect, and its periodic images are removed by this study's own solution of Komsa and Pasquarello's model for layered dielectrics. The single points are only of the charges that HSE06 holds. So small a cell can't show a shallow level. A layer's band edges are calculated apart, in the same functional on a k-mesh, and lined up by the potential at its inner atoms. They are the bulk material's, and lack a thin layer's confinement, though a monolayer's are those of the lone sheet. A crystal's have r²SCAN's shift from spin–orbit coupling, which nothing else has, and a glass's lie in the tails of its bands. No energy has vibrations or temperature.", "known_errors": "Against 10 measured activation energies of H₂'s reaction with dangling bonds and of the H's loss, with zero-point terms, HSE06 was 0.35 eV off on average (16% of their size). That missed our marks, but beat predicting no change between like cases. The others' mean misses were: HISS 0.36 eV (17%), r²SCAN 0.39 eV (18%). At the Si and Ge of a channel, its barriers counted from H₂ in the gas were on average 0.33 eV too low (21%), and its energies to free an H atom 0.48 eV too high (18%). Some of the measured barriers count from H₂ dissolved in the oxide, which could move that first error by 0.1 eV (6%) either way. Those are all in Si, SiGe, SiC or SiO₂, and no other material's, passivant's or step's energy was checked. r²SCAN's anharmonic X–H stretches were on average 2.6% from 12 measured ones, some of them on free surfaces. That failed our check, as it did no better between like cases than predicting no change. Against 10 measured levels of dangling bonds at Si and SiC under SiO₂, HSE06 was 0.58 eV off on average (28% of the gap). That failed our check, as it did no better between like cases than predicting no change. On Si its +1/0 levels were on average 0.31 eV too low (28%), and its 0/−1 levels 0.13 eV too high (12%). On SiC those of a C adatom over a second-layer C, which may not be the measured centre, were 2.01 eV too high (62%). Against 46 measured levels of main-group defects in bulk crystals, placed in the middle of such stacks' channels, HSE06 gave a value for 43, and was 0.13 eV off on average (7% of the gap). That missed our marks, but beat predicting no change between like cases. Against 24 measured levels of transition metals placed likewise, HSE06 was 0.18 eV off on average (13% of the gap). That passed our check. Against 9 measured levels in insulators, which are less surely assigned, HSE06 gave a value for 7, and was 0.54 eV off on average (8% of the insulator's calculated gap), mostly too low. That missed our marks, but beat predicting no change between like cases. Against 36 measured valence offsets at insulators, HSE06 was 0.73 eV off on average (36% of their size), mostly too low. That missed our marks, but beat predicting no change between like cases. HSE06's isotropic hyperfine couplings were a median of 22% from 9 measured ones. That missed our marks, but beat predicting no change between like cases. A 4×4 k-mesh moved r²SCAN's formation energies of seven defects by up to 0.03 eV (about 1%) in a stack on Si that is 12 Å wide, and a Si vacancy's by 0.18 eV (about 5%) in one of 11 Å. The search for forms had one round unless the method says two, and it can miss a lower one, above all in a glass. After one round, a harder search put some charge over 0.1 eV lower in r²SCAN in 18 of 70 random defects, by 0.55 eV on average (19% of those formation energies) and up to 1.3. After two, a third round did so in 8 of 50 others, by 0.47 eV on average (23% of those formation energies) and up to 1.0. A state with fewer than two unpaired electrons had our DFT code's light search for lower electronic states, and its standard one lowered none of 180 such states. In 139 defects, VASP's r²SCAN levels on the same structures differed by 0.02 eV on average (0.8% of the first layer's HSE06 gap). In 73 cases drawn at random, a wider search from another seed found a passivated form over 0.1 eV lower in r²SCAN for 21, by up to 3.44 eV (74% of its binding energy). In 69 cases, VASP's r²SCAN binding energy on the same structures differed by 0.03 eV on average (0.5%).", "notes": ["The stack was built round an H atom at this site, so a larger passivant may have less room than one that was there as the insulator grew.", "In each charge the search preferred forms in which the passivant stays as a cap on that atom. One with other bonds can be lower.", "Bare: In r²SCAN the search found a lower electronic state for charge −1, whose energy is given without a relaxation of its own.", "Bare: The defect may have further levels in its own layer's wider gap, since a charge whose orbital lies in the bands of Si₀.₇₅Ge₀.₂₅ can't be kept on it here.", "Bare: At a level outside the gap of Si₀.₇₅Ge₀.₂₅, one of the two charges would in time give its carrier to those bands. It stays at the defect here, since this thin cell's gap is wider or its own atoms hold it.", "With the passivant: No other charge was run, as no form had an orbital at the defect that could take one in that range. This cell can't show a shallow level.", "With the passivant: The defect may have further levels in its own layer's wider gap, since a charge whose orbital lies in the bands of Si₀.₇₅Ge₀.₂₅ can't be kept on it here.", "Bare: In a separate study of the same states, a cell of twice the area moved HSE06's level +1/0 by -0.12 eV (13% of the gap). So the levels aren't converged to better than that."], "conventions": "Edges, levels and orbitals count from each functional's own valence edge of Si₀.₇₅Ge₀.₂₅, where that layer comes nearest to the bare defect. A built-in field makes that edge vary with depth, which moves any energy that changes the charge. A binding energy is what it takes to remove the passivant, and a reaction energy is negative where passivation gives energy off. A solid element has its r²SCAN structure, a dense k-mesh, and no spin unless it's Cr, Mn, Fe, Co or Ni. An energy at an edge or at mid-gap has the Fermi level there in Si₀.₇₅Ge₀.₂₅, and each defect in its lowest held charge. Atoms keep their numbers in the clean stack, added ones follow those, and z runs across the layers. Each near atom is at its periodic image nearest the defect, so a bond may cross the cell's edge. An IAO charge is an atom's charge in our DFT code's intrinsic atomic orbitals.", "band_edges_eV": {"HSE06": {"Si₀.₇₅Ge₀.₂₅": {"valence": 0.0, "conduction": 0.9}, "amorphous SiO₂": {"valence": -3.86, "conduction": 3.61}}, "HISS": {"Si₀.₇₅Ge₀.₂₅": {"valence": 0.0, "conduction": 1.16}, "amorphous SiO₂": {"valence": -4.38, "conduction": 4.16}}, "TASK": {"Si₀.₇₅Ge₀.₂₅": {"valence": 0.0, "conduction": 0.82}, "amorphous SiO₂": {"valence": -3.62, "conduction": 4.88}}, "r²SCAN": {"Si₀.₇₅Ge₀.₂₅": {"valence": 0.0, "conduction": 0.55}, "amorphous SiO₂": {"valence": -3.26, "conduction": 3.1}}, "G₀W₀ from HSE06, in the bulk crystal, on HSE06's scale, with no like correction to the defect's levels": {"known_error": "G₀W₀'s edges aren't shown to be better than the hybrids'. It has no vertex terms or vibrations, its gap of Si is 1.41 eV, or 26% over the 1.12 measured at room temperature, and a start from r²SCAN made seven crystals' gaps 6 to 15% narrower.", "Si₀.₇₅Ge₀.₂₅": {"valence": -0.55, "conduction": 0.61}}}, "binding_energy_eV": {"against a free SH radical": {"with both in charge 0": {"HSE06": 3.62, "HISS": 3.74, "r²SCAN": 3.76}, "at the valence edge": {"HSE06": 3.05, "HISS": 2.95, "r²SCAN": 3.47}, "at mid-gap": {"HSE06": 3.5, "HISS": 3.53, "r²SCAN": 3.74}, "at the conduction edge": {"HSE06": 3.62, "HISS": 3.74, "r²SCAN": 3.76}}}, "reaction_energy_at_mid-gap_eV": {"exchanging atoms with orthorhombic S₈ and H₂ molecules": {"HSE06": -2.15, "HISS": -2.3, "r²SCAN": -2.3}, "from H₂S, giving off 1/2 H₂": {"HSE06": -1.73, "HISS": -1.8, "r²SCAN": -2.02}}, "effect on the gap of Si₀.₇₅Ge₀.₂₅": {"bare, it has a deep level in the gap; with the passivant, it is neutral across the gap": ["HSE06", "HISS", "r²SCAN"]}, "lowest_held_charges_as_the_Fermi_level_rises_through_that_gap": {"bare": {"HSE06": ["+1", "0"], "HISS": ["+1", "0"], "TASK": ["0"], "r²SCAN": ["+1", "0"]}, "passivated": {"HSE06": ["0"], "HISS": ["0"], "r²SCAN": ["0"]}}, "charge_transition_levels_eV": {"bare": {"0/−1": {"HSE06": 1.73, "HISS": 2.1, "TASK": 1.83, "r²SCAN": 1.35}}, "passivated": "No deep level was found."}, "agreement_of_the_functionals": {"spread_of_the_binding_energy_at_mid-gap": "0.24 eV, or 7% of HSE06's binding energy", "all_give_the_reaction_with_the_elements_one_sign": true, "all_give_one_effect_on_the_gap": true}, "bare_at_mid-gap_in_HSE06": [{"charge": "+1", "net_spin_moment_mu_B": 0, "atoms": [{"atom": "Si126", "bonds_angstrom": {"O208": 1.567, "O204": 1.585, "O172": 1.593, "O168": 1.815}, "bond_angles_degrees": [101.8, 105.2, 109.5, 112.2, 113.9, 114.4], "iao_charge": 1.84, "iao_charge_in_the_clean_stack": 1.58}], "new_bonds_angstrom": {"Si126–O168": 1.81}, "largest_move_of_a_host_atom_angstrom": {"within 5 Å": 1.83, "beyond": 0.72}, "included_correction_for_periodic_images_eV": 0.11}], "passivated_in_HSE06": [{"charge": "0", "net_spin_moment_mu_B": 0, "atoms": [{"atom": "S232", "bonds_angstrom": {"H233": 1.343, "Si126": 2.085}, "bond_angles_degrees": [92.4], "iao_charge": -0.29}, {"atom": "H233", "bonds_angstrom": {"S232": 1.343}, "iao_charge": 0.12}, {"atom": "Si126", "bonds_angstrom": {"O208": 1.589, "O172": 1.602, "O204": 1.628, "S232": 2.085}, "bond_angles_degrees": [105.7, 107.4, 107.6, 111.1, 111.5, 113.3], "iao_charge": 1.59, "iao_charge_in_the_clean_stack": 1.58}], "new_bonds_angstrom": {"Si126–S232": 2.08, "S232–H233": 1.34}, "largest_move_of_a_host_atom_angstrom": {"within 5 Å": 0.48, "beyond": 0.13}, "localised_orbitals": [{"eV": -2.06, "spin": "both", "filling": 1.0, "share_on_the_near_atoms": 0.87, "largest_shares": {"S232": 0.65}}], "included_correction_for_periodic_images_eV": 0.0, "near_atoms_angstrom": {"S232": [0.14, 0.8, 0.04], "H233": [-0.83, 0.3, -0.74], "Si126": [0.7, -1.1, 0.7], "O208": [-0.58, -1.97, 1.07], "O204": [1.56, -1.94, -0.39], "O172": [1.51, -0.91, 2.07], "O194": [0.95, -0.75, -2.63], "Si139": [1.18, -2.17, -1.94], "O206": [-0.79, 3.05, -1.37], "O215": [-3.01, -1.73, 0.19], "Si147": [-1.99, -2.68, 1.02], "O164": [2.11, 2.5, 1.38], "O196": [-2.28, 1.27, 2.49], "O210": [-0.24, -2.97, -2.06], "O162": [-2.85, 2.37, 0.12], "O180": [0.5, 1.68, -3.33], "O167": [-3.34, -0.05, -1.88], "O218": [-0.1, 2.62, 2.85], "Si140": [-3.6, -1.55, -1.32], "Si143": [2.92, -1.01, 2.78], "Si158": [-2.25, 3.5, -0.85]}}], "hydrogen's_vibrations_in_r²SCAN": {"charge": "0", "stretches_with_only_that_bond's_atoms_moving_per_cm": [{"bond": "S232–H233", "length_angstrom": 1.345, "with_H": {"harmonic": 2665, "anharmonic_fundamental": 2572}, "with_D": {"harmonic": 1913, "anharmonic_fundamental": 1865}}]}, "higher_forms_with_the_passivant": {"charge 0": {"r²SCAN": [{"eV_higher": 0.03, "net_spin_moment_mu_B": 0, "new_bonds_angstrom": {"Si126–S232": 2.08, "S232–H233": 1.34}}]}}, "run_times": ["r²SCAN relaxation in our DFT code, 9 runs (230 to 231 atoms): 51 to 594 s each on 16 vCPUs (AMD EPYC, Intel Xeon).", "search of the defect's forms with the learned potential PET-MAD, 3 runs (230 to 232 atoms): 268 to 583 s each on 16 vCPUs (AMD EPYC).", "r²SCAN single point with a search for lower states in our DFT code, 4 runs (230 to 231 atoms): 155 to 1,405 s each on 16 vCPUs (AMD EPYC, Intel Xeon).", "r²SCAN rough single points on the proposed forms in our DFT code, 5 runs (230 to 232 atoms): 26 to 114 s each on 16 vCPUs (AMD EPYC, AMD EPYC 9755, Intel Xeon).", "HSE06 relaxation in our DFT code (231 atoms): 279 s on 16 vCPUs (AMD EPYC).", "HSE06 single point with a search for lower states in our DFT code, 4 runs (230 to 231 atoms): 31 to 43 s each on one H200.", "HSE06 relaxation in our DFT code, 3 runs (230 atoms): 14 to 30 s each on one H200.", "HISS single point with a search for lower states in our DFT code, 4 runs (230 to 231 atoms): 48 to 75 s each on one H200.", "TASK single point with a search for lower states in our DFT code, 4 runs (230 to 231 atoms): 124 to 415 s each on 16 vCPUs (AMD EPYC, Intel Xeon).", "r²SCAN relaxation in our DFT code, 5 runs (232 atoms): 11 to 13 s each on one H100.", "relaxations with a learned potential, and not DFT, 2 runs (232 atoms): 6 to 13 s each on one shared H100.", "r²SCAN single point with a search for lower states in our DFT code (232 atoms): 12 s on one H100.", "HSE06 relaxation in our DFT code (232 atoms): 16 s on one H100.", "HSE06 single point with a search for lower states in our DFT code (232 atoms): 41 s on one H100.", "HISS single point with a search for lower states in our DFT code (232 atoms): 49 s on one H100.", "r²SCAN displacements of hydrogen in our DFT code (232 atoms): 387 s on 16 vCPUs (AMD EPYC 9755)."]}